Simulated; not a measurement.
{"formula": "Ag3CuO2", "space_group": "R-3m", "property": "relaxed structure and formation energy", "method": {"name": "r²SCAN", "program": "dft", "known_error": "On oxides and halides in our tests, it missed measured formation enthalpies by 0.07 eV per atom and volumes by 1% on average. Its competing phases and elements may have used any of our builds. Put on one zero, their energies agreed within 0.13 meV per atom in nine of ten, but about one magnetic run in fifty ended in another state."}, "notes": ["The hull is built from a list of measured and predicted phases of these elements, in the same method. Most of those were relaxed by a learned potential and then loosely by DFT, which in a few left the potential's cell as it was.", "In our tests the cohesive energies of 22 transition metals missed by 0.4 eV per atom on average, and a compound carries its elements' errors in proportion.", "The formation energy is relative to fcc Ag, fcc Cu and O₂ molecules.", "Our list of phases has no other structure of this formula, so none was compared.", "r²SCAN binds monovalent Cu in oxides too weakly against divalent Cu and the metal, by about 0.1 eV for each Cu atom in our test against measurement. So it makes Cu₂O unstable against CuO and Cu, though the real one is stable.", "r²SCAN puts Cu's and Ag's filled d levels too high, so such a compound's gap is typically 0.8 to 1.5 eV too narrow, and can close."], "caution": "Some of these results are doubtful; see the notes after them.", "structure": {"cell": {"a": 6.984, "c": 7.057}, "sites": [["Ag", "9d", 0.5, 0, 0.5], ["Cu", "3b", 0, 0, 0.5], ["O", "6c", 0, 0, 0.2455]], "relaxed_in": "r²SCAN", "before_relaxation": {"source": "a calculated one from the Open Quantum Materials Database", "space_group": "R-3m", "cell": {"a": 6.651, "c": 7.924}, "sites": [["Ag", "9d", 0.5, 0, 0.5], ["Cu", "3b", 0, 0, 0.5], ["O", "6c", 0, 0, 0.2718]]}}, "values": {"formation_energy_eV_per_atom": -0.258, "energy_above_hull_meV_per_atom": 84, "cohesive_energy_eV_per_atom": 3.29, "band_gap_eV": 0.33, "gap_is_direct": true, "least_direct_gap_eV": 0.33, "density_g_per_cm3": 7.0, "volume_Å3_per_atom": 16.56, "magnetic_order": "none", "dimensions_of_bonding": 3, "is_polar": false, "nearest_neighbours_Å": {"Cu–O": 1.8, "Ag–O": 2.09}, "neighbours": {"Ag": "2 O at 2.09 Å (180° apart), 4 Ag at 3.10 Å and 2 Cu at 3.10 Å", "Cu": "2 O at 1.80 Å (180° apart)", "O": "1 Cu at 1.80 Å and 3 Ag at 2.09 Å [OCuAg₃ tetrahedron, angles 105 to 113°]"}, "lowest_mixture_of_other_formulas": [{"formula": "Ag3O", "space_group": "P-31m", "share_of_atoms": 0.667, "formation_energy_eV_per_atom": -0.128, "structure_is_from": "the Materials Project"}, {"formula": "CuO", "space_group": "C2/c", "share_of_atoms": 0.333, "formation_energy_eV_per_atom": -0.771, "structure_is_from": "the Materials Project"}], "energy_above_that_mixture_meV_per_atom": 84}, "notes_on_the_results": {"notes": ["DFT reaches this structure both by itself and after a learned potential has taken the relaxation's first steps. No distortion of lower symmetry was looked for, except any that an order of spins or orbitals brings, so the crystal may be unstable against one.", "With a gap as narrow as this crystal's, r²SCAN can put the wrong valley lowest, as it does in Ge.", "No moments survive from a start with parallel spins.", "The band gap is direct, at Γ."]}, "run_times": {"relaxation_and_ground_state": ["The learned potential PET-MAD, first guess at the structure, which DFT may not use (6 atoms): 14 s on 4 vCPUs (AMD EPYC).", "r²SCAN single point, 6 runs (6 atoms): from 7 s (108 k-points, spin-polarised) to 11 s (432 k-points) on 4 vCPUs (AMD EPYC), summing to 52 s.", "r²SCAN relaxation, 3 runs (6 atoms): from 7 s (100 k-points, 2 steps) to 10 s (108 k-points, 6 steps) on 4 vCPUs (AMD EPYC), summing to 27 s.", "r²SCAN single point with band energies, 2 runs (6 atoms, 250 k-points): 6 s (bands at 4 k-points) and 11 s (bands at 155 k-points) on 4 vCPUs (AMD EPYC).", "Together these used 7.3 vCPU-minutes."]}}